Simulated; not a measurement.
{"step": "SiHN(C(CH3)(NCH3))(CH3)* → SiN(C(CH3)(NCH3))(CH3)* + H*", "face": "Ru(0001)", "about": "Part of a network of reactions for the thermal atomic layer deposition of Ru on itself. The slab was cut from the crystal at rev-vdW-DF2's lattice (a = 2.711, c = 4.276 Å), and is 6.4 Å thick, with its lowest 50% of atoms held. In rev-vdW-DF2's tests of this slab with Cl, CO and an adatom, a finer k-mesh than the energies' moved an energy of adsorption by up to 0.01 eV (0.5%), a wider cell (where the site was the same) by 0.01 eV (0.6%), and more held layers by 0.07 eV (3.3%), where the percentages are of those energies' mean size.", "method": "Plane-wave PAW DFT in our DFT code. rev-vdW-DF2 made the structures and vibrations, from starts that learned potentials proposed, and r²SCAN+rVV10, optB88-vdW and RPBE are single points on those structures. optB88-vdW is close kin to rev-vdW-DF2, so their agreement shows little, and RPBE has no dispersion, so it binds large fragments too weakly. A star marks what is adsorbed. Each fragment is alone in its cell on a clean face, where a film that grows is crowded and rough. Energies are electronic, with no zero-point energy unless they say so. The slab is Ru64, with its lowest 32 atoms held, in a cell of 1.02 nm² by 25 Å, with a dipole correction. Its k-mesh is 2×2 shifted for structures and 3×3 shifted for energies, which are extrapolated from a Gaussian smearing of 0.2 eV. Each energy had a search for lower electronic states. rev-vdW-DF2's also tested for a magnet, and the other methods have spin only where it found one. Wavenumbers are with the slab held still, so by the reduced mass the stretch of a bond to one of its atoms is too low, by up to about half where that atom is much the lighter. Reactants and products are each at their lowest found, and apart, from runs that aren't among those timed here. Atoms count as bonded within 1.22 times the sum of their covalent radii plus 0.1 Å, and hollows of different stacking aren't told apart.", "search": "The learned potential PET-MAD began 18 scans and 40 guesses with the bonds half made, and refined the lowest, which it also tried at 24 other places. Another learned potential climbed from 32 copies of the lowest tops. DFT tried 4 of the lowest paths, and a lower one may exist. Moves between sites and conformers are taken to be faster than the step. One calculator jumped between all these structures, which is the likely cause of any warning on its trajectory's energy.", "known_errors": ["Against 15 barriers of small molecules on Ru, Rh, Ir and NiAl, derived from measurements (three are those of functionals that match molecular beams, one of them RPBE), the mean absolute error was 0.41 eV (46% of the mean size) in rev-vdW-DF2, 0.50 (55%) in r²SCAN+rVV10, 0.35 (39%) in optB88-vdW and 0.16 (18%) in RPBE. On average rev-vdW-DF2 put the 7 from the gas 0.56 eV (77%) too low, the 5 splittings on the surface 0.29 eV (31%) too low and the 3 recombinations 0.28 eV (22%) too high. In rev-vdW-DF2, 29 differences between them of over 0.2 eV (0.87 on average) were 58% off, and 86% had the right sign. So rev-vdW-DF2 missed our pass mark (0.2 eV and 25%, with differences under 50% off and 85% right in sign). RPBE met it. Trends between faces are barely tested. No measured case had a halogen, a precursor or a large ligand, or was on Mo or a silicide.", "A random 162 steps were searched again on PET-MAD alone, about three times as hard and from another seed. In rev-vdW-DF2 its top was over 0.1 eV lower (about 14% of a typical barrier) in 24, and that much higher in 11. Only 10 of the lower ones were converged saddles that lead to the products, and those were at most 0.5 eV lower.", "As a test of the program alone, VASP made r²SCAN+rVV10 single points on the same structures for 1099 steps of smaller fragments without spin. Its barriers differed from our DFT code's by a mean 0.004 eV (0.6% of their mean size), and by at most 0.03."], "outcome": "The top is a saddle that was converged on DFT's forces, with a negative curvature along its mode. DFT relaxations from its two sides gave the structures before and after it. Those could stop at 0.05 eV/Å, so either may be a shelf and no true minimum.", "top_above_the_reactants_eV": {"rev-vdW-DF2": 0.22, "r²SCAN+rVV10": 0.26, "optB88-vdW": 0.27, "RPBE": 0.33, "range": "0.11 eV, 41% of their mean size (0.05 eV without RPBE)"}, "reaction_energy_eV": {"rev-vdW-DF2": -0.16, "r²SCAN+rVV10": -0.19, "optB88-vdW": -0.08, "RPBE": -0.07, "range": "0.12 eV, 96% of their mean size (0.11 eV without RPBE)", "signs": "agree"}, "rates": {"about": "By transition-state theory, at kT/h over the highest in free energy of the top and the two sides, with no tunnelling, diffusion or count of equivalent paths. Where two fragments meet, a constant is per site, and is to be multiplied by both coverages. The adsorbate's atoms vibrate harmonically on a rigid slab, with imaginary modes and those under 50 cm⁻¹ raised to that, which understates the entropy of what is loosely bound.", "°C": [200, 300, 400], "forward": {"rev-vdW-DF2_zero_point_change_to_the_top_eV": -0.08, "rev-vdW-DF2_prefactor_over_the_top_at_300_°C_per_s": "7.0e+12", "log10_rate_constant_per_s": {"rev-vdW-DF2": [11.3, 11.6, 11.9], "r²SCAN+rVV10": [10.9, 11.3, 11.6], "optB88-vdW": [10.8, 11.2, 11.5], "RPBE": [10.1, 10.7, 11.1], "range": [1.2, 0.9, 0.8], "range_without_RPBE": [0.5, 0.4, 0.4]}}, "backward": {"rev-vdW-DF2_zero_point_change_to_the_top_eV": -0.04, "rev-vdW-DF2_prefactor_over_the_top_at_300_°C_per_s": "8.3e+12", "log10_rate_constant_per_s": {"rev-vdW-DF2": [9.2, 9.9, 10.4], "r²SCAN+rVV10": [8.5, 9.3, 9.9], "optB88-vdW": [9.5, 10.2, 10.6], "RPBE": [9.1, 9.8, 10.3], "range": [1.0, 0.9, 0.7], "range_without_RPBE": [1.0, 0.9, 0.7]}}}, "in_rev-vdW-DF2": {"apart": {"SiHN(C(CH3)(NCH3))(CH3)*": "N to 2 Ru; C to 1 Ru; N to 1 Ru; Si to 3 Ru", "SiN(C(CH3)(NCH3))(CH3)*": "N to 2 Ru; C to 1 Ru; N to 1 Ru; Si to 3 Ru", "H*": "H to 3 Ru"}, "along_the_path": {"before": {"eV_against_the_top_on_the_structures_mesh": -0.01, "parting_Si16–H17_Å": 1.8, "bonded": "N to 2 Ru; C to 1 Ru; N to 1 Ru; Si to 3 Ru; H to 1 Ru"}, "top": {"eV_against_the_top_on_the_structures_mesh": 0.0, "parting_Si16–H17_Å": 2.1, "bonded": "N to 2 Ru; C to 1 Ru; N to 1 Ru; Si to 3 Ru; H to 1 Ru"}, "after": {"eV_against_the_top_on_the_structures_mesh": -0.24, "parting_Si16–H17_Å": 3.12, "bonded": "N to 2 Ru; C to 1 Ru; N to 1 Ru; Si to 3 Ru; H to 3 Ru"}}, "at_the_top": {"bonds_to_the_slab_Å": {"N5–Ru(s)": [2.08, 2.33], "C6–Ru(s)": [2.13], "N11–Ru(s)": [2.19], "Si16–Ru(s)": [2.35, 2.4, 2.45], "H17–Ru(s)": [1.66]}, "own_bonds_Å": {"C1–N5": 1.48, "N5–C6": 1.46, "C6–C7": 1.52, "C6–N11": 1.52, "N11–C12": 1.48, "N11–Si16": 1.86}, "bader_charge_e": -0.26, "bader_charges_e": {"C1": 0.31, "N5": -0.97, "C6": 0.42, "C7": 0.02, "N11": -1.25, "C12": 0.29, "Si16": 1.01}, "work_function_eV": {"clean": 5.3, "with_it": 4.2}, "d_band_centre_of_the_bonded_atoms_when_clean_eV": -1.46, "largest_move_of_a_slab_atom_Å": 0.15, "wavenumbers_cm-1": "357i 113 118 141 162 201 224 251 257 265 269 284 297 320 328 349 359 416 507 572 679 717 792 986 998 1027 1053 1063 1086 1092 1134 1152 1343 1375 1381 1402 1415 1418 1428 1431 1444 1769 2901 2906 2911 2976 2980 2982 2984 3005 3019", "structure_Å": "C1 0.00 0.00 2.91; H2 0.46 -0.70 3.63; H3 -0.95 -0.43 2.56; H4 -0.23 0.95 3.43; N5 0.88 0.23 1.75; C6 2.23 0.74 1.99; C7 2.34 1.75 3.13; H8 2.19 1.28 4.11; H9 3.32 2.23 3.12; H10 1.58 2.54 3.00; N11 3.26 -0.36 2.12; C12 2.96 -1.44 3.09; H13 2.07 -2.00 2.77; H14 2.81 -1.02 4.10; H15 3.81 -2.14 3.11; Si16 5.06 -0.01 1.79; H17 5.00 2.09 1.63; Ru(s) 0.96 -0.90 0.00; Ru(s) -0.28 1.38 0.09; Ru(s) 2.39 1.45 -0.01; Ru(s) 3.63 -0.94 0.04; Ru(s) 6.46 -0.94 0.08; Ru(s) 5.09 1.58 0.05"}}, "run_times": ["a search for a fragment's poses with the learned potential PET-MAD (81 atoms): 711 s on 16 vCPUs (AMD EPYC).", "a search for a step's saddles with the learned potential PET-MAD (81 atoms): 1,248 s on 16 vCPUs (AMD EPYC).", "rev-vdW-DF2 search for a saddle and its ends in our DFT code, with the learned potential PET-MAD choosing the steps, 2 runs (81 atoms): 241 to 678 s each on 16 vCPUs (AMD EPYC).", "rev-vdW-DF2 relaxation of a slab in our DFT code (64 atoms): 29 s on 16 vCPUs (AMD EPYC).", "rev-vdW-DF2 single point on a slab in our DFT code, with a search for lower electronic states, 3 runs (64 to 81 atoms): 18 to 319 s each on 16 vCPUs (AMD EPYC).", "r²SCAN+rVV10 single point on a slab in our DFT code, with a search for lower electronic states, 2 runs (64 to 81 atoms): 115 to 327 s each on 16 vCPUs (AMD EPYC, Intel Xeon).", "optB88-vdW single point on a slab in our DFT code, with a search for lower electronic states, 2 runs (64 to 81 atoms): 35 to 63 s each on 16 vCPUs (AMD EPYC).", "RPBE single point on a slab in our DFT code, with a search for lower electronic states, 2 runs (64 to 81 atoms): 31 to 48 s each on 16 vCPUs (AMD EPYC).", "searches for saddles and their ends with a learned potential, and not DFT (81 atoms): 21 s on one shared H100.", "rev-vdW-DF2 force constants of an adsorbate by finite differences in our DFT code, 3 runs (81 atoms): 502 to 1,009 s each on 16 vCPUs (AMD EPYC)."]}